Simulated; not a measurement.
{"formula": "Ca2CoPtO6", "space_group": "P-1", "property": "lattice thermal conductivity", "of": {"temperature_K": 300}, "method": {"name": "harmonic phonons by finite displacements in r²SCAN+U", "program": "Our DFT code for the forces and phonopy 4.13 for the interpolation, with our own scripts for the force constants and sums", "known_error": "In our tests of r²SCAN, 11 of 136 crystals with a measured structure had an imaginary mode, and in 7 crystals whose lowest mode was at 20i to 73i cm⁻¹, VASP's lay within 9 cm⁻¹ of it."}, "notes": ["Its magnetic state has less symmetry than its space group, as has any distortion that comes with it, which can split modes, and where it makes two kinds of one named point, the softer is listed.", "The electrons are smeared by 0.15 eV, which weakens any anomaly that comes from the Fermi surface.", "r²SCAN can invent an imaginary mode in a magnetic metal: in our test it gave a stable ferromagnet (hcp Co) a large one, in two programs.", "The k-points can move a metal's low modes far: in our tests a denser mesh raised one by half in one metal, and made a large imaginary one real in another.", "Wavevectors q are in the reciprocal axes of the conventional cell.", "The values leave out spin–orbit coupling.", "The remaining notes are on the crystal's structure and ground state.", "A non-collinear magnetic order, of which none was calculated, may be lower.", "r²SCAN+U can choose the wrong magnetic order, or give one to a crystal that really has none."], "caution": "Some of these results are doubtful; see the notes after them.", "structure": {"cell": {"a": 5.363, "b": 5.409, "c": 5.439, "alpha": 119.42, "beta": 90.99, "gamma": 118.69}, "sites": [["Ca", "2i", 0.2664, 0.522, 0.7671], ["Co", "1a", 0, 0, 0], ["Pt", "1f", 0.5, 0, 0.5], ["O", "2i", 0.1541, 0.894, 0.6486], ["O", "2i", 0.3014, 0.0071, 0.1951], ["O", "2i", 0.3048, 0.5049, 0.1904]], "relaxed_in": "r²SCAN+U (U = 2.3 eV on Co)", "starting_structure": "a calculated one from the Alexandria database"}, "values": {"conductivity_W_per_m_K": null}, "ground_state": {"method": "r²SCAN+U", "program": "our DFT code", "energy_above_hull_meV_per_atom": 98, "magnetic_order": "antiferromagnetic", "kind_of_order_is_decided_in_this_method": false}, "notes_on_the_results": {"notes": ["No conductivity was calculated, since the Boltzmann equation needs every phonon to be real.", "The imaginary modes weren't calculated again with more k-points, although too few can make one where the bands are steep.", "There are imaginary modes at 1 of the 8 wavevectors that were calculated. The lowest calculated mode is 122i cm⁻¹ at q = (1/2, 0, 1/2). It has 60% of its kinetic energy on O and 40% on Ca. O moves furthest. So the crystal, as calculated, would distort at 0 K, unless zero-point motion prevents it. Heat can make such a structure stable, which harmonic phonons can't show.", "The remaining notes are on the crystal's structure and ground state.", "The magnetic order is undecided, since the lowest states are too close to rank with confidence.", "In its magnetic order, a distortion shifts atoms by up to 0.02 Å, which is averaged out in the structure that is given.", "The crystal comes out as a metal with its U, which suits insulators: a U favours moments, and an order of charges or orbitals that would open a gap can be missed."]}, "run_times": {"this_property": ["Our DFT code, r²SCAN+U single point, 280 runs (spin-polarised): from 57 s (20 atoms, 256 k-points) to 8.0 min (40 atoms, 128 k-points) on 16 vCPUs, summing to 13 h.", "phonopy, phonon spectrum and thermal properties from given force constants (10 atoms): 2 s on 4 vCPUs (AMD EPYC).", "phonopy, phonon density of states from given force constants (10 atoms): 2 s on 4 vCPUs (Intel Xeon).", "Together these used 214 vCPU-hours."]}}